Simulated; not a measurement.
{"formula": "BiMgO3", "space_group": "P2_1/c", "property": "relaxed structure and formation energy", "method": {"name": "r²SCAN", "program": "dft", "known_error": "On oxides and halides in our tests, it missed measured formation enthalpies by 0.07 eV per atom and volumes by 1% on average. Its competing phases and elements may have used one too. Put on one zero, their energies agreed within 0.13 meV per atom in nine of ten, but about one magnetic run in fifty ended in another state."}, "notes": ["The values with spin–orbit coupling rest on a further run, with no atom moved. All the others leave it out. In our tests on four compounds of Pb, formation energies lay 0.12 eV per atom below measured enthalpies on average without the coupling, and 0.03 below with it.", "The hull is built from a list of measured and predicted phases of these elements, in the same method. Most of those were relaxed by a learned potential and then loosely by DFT, which in a few left the potential's cell as it was.", "Without spin–orbit coupling, which lowers free atoms of Tl, Pb, Bi and Po, the cohesive energy is too high.", "A label such as Bi1 counts that element's sites, in the structure's order.", "The formation energy is relative to rhombohedral Bi, hcp Mg and O₂ molecules.", "The gap in r²SCAN is typically 20 to 30% too narrow, by our tests.", "With spin–orbit coupling a gap in r²SCAN is usually too narrow, so it needn't be nearer the real one than the gap without."], "caution": "Some of these results are doubtful; see the notes after them.", "structure": {"cell": {"a": 5.603, "b": 5.657, "c": 9.811, "beta": 124.61}, "sites": [["Bi", "2a", 0, 0, 0], ["Bi", "2d", 0.5, 0, 0.5], ["Mg", "4e", 0.242, 0.0213, 0.7196], ["O", "4e", 0.1278, 0.1422, 0.4613], ["O", "4e", 0.2436, 0.6895, 0.3902], ["O", "4e", 0.4135, 0.1346, 0.2716]], "relaxed_in": "r²SCAN", "before_relaxation": {"source": "a guess, made by putting other elements into another crystal's structure, and relaxing or resizing it with learned potentials", "space_group": "P2_1/c", "cell": {"a": 5.62, "b": 5.623, "c": 9.834, "beta": 124.56}, "sites": [["Bi", "2a", 0, 0, 0], ["Bi", "2d", 0.5, 0, 0.5], ["Mg", "4e", 0.2426, 0.0208, 0.7206], ["O", "4e", 0.1281, 0.1428, 0.4599], ["O", "4e", 0.2459, 0.688, 0.3915], ["O", "4e", 0.413, 0.1345, 0.2717]]}}, "values": {"formation_energy_eV_per_atom": -1.736, "energy_above_hull_meV_per_atom": 117, "cohesive_energy_eV_per_atom": 4.24, "band_gap_eV": 1.69, "gap_is_direct": false, "least_direct_gap_eV": 2.02, "density_g_per_cm3": 7.3, "volume_Å3_per_atom": 12.8, "magnetic_order": "none", "formation_energy_with_spin_orbit_eV_per_atom": -1.638, "band_gap_with_spin_orbit_eV": 1.55, "least_direct_gap_with_spin_orbit_eV": 1.95, "dimensions_of_bonding": 3, "is_polar": false, "nearest_neighbours_Å": {"Mg–O": 2.03, "Bi–O": 2.06}, "neighbours": {"Bi1": "6 O (2 at 2.25, 2 at 2.42 and 2 at 2.46 Å) [BiO₆ octahedron, angles 73 to 107°]", "Bi2": "6 O (2 at 2.06, 2 at 2.13 and 2 at 2.15 Å) [BiO₆ octahedron, angles 85 to 95°]", "Mg": "6 O (5 at 2.03 to 2.34 and 1 at 2.81 Å) [2 more O at 3.37 Å]", "O1": "2 Mg at 2.03 and 2.34 Å and 2 Bi at 2.06 and 2.25 Å", "O2": "2 Mg at 2.05 and 2.81 Å and 2 Bi at 2.13 and 2.42 Å", "O3": "2 Mg at 2.08 and 2.10 Å and 2 Bi at 2.15 and 2.46 Å"}, "shortest_distances_of_other_pairs_Å": {"Bi–Mg": 3.21, "Mg–Mg": 3.57, "Bi–Bi": 3.98}, "lowest_mixture_of_other_formulas": [{"formula": "Bi2Mg4O9", "space_group": "P-3c1", "share_of_atoms": 0.5, "formation_energy_eV_per_atom": -2.036, "structure_is_from": "Alexandria"}, {"formula": "Bi4O7", "space_group": "P-1", "share_of_atoms": 0.367, "formation_energy_eV_per_atom": -1.197, "structure_is_from": "the Materials Project"}, {"formula": "MgO", "space_group": "Fm-3m", "share_of_atoms": 0.133, "formation_energy_eV_per_atom": -2.973, "structure_is_from": "the Materials Project"}], "energy_above_that_mixture_meV_per_atom": 117}, "notes_on_the_results": {"notes": ["A learned potential took the relaxation's first steps, and DFT finished it. Its relaxation looked for no distortion of lower symmetry, except any that an order of spins or orbitals brings. A separate calculation of its harmonic phonons, in the same method, gave an imaginary mode. That may mean that the crystal would distort at 0 K. These values are for the structure as given.", "Through its 6 O, Bi1 shares faces with 2 Mg, and corners with 6 Bi (Bi–O–Bi 122 to 135°) and 6 Mg. Through its 6 O, Bi2 shares edges with 4 Mg, and corners with 6 Bi (Bi–O–Bi 122 to 135°) and 4 Mg. Through its 6 O, Mg shares a face with 1 Bi, edges with 2 Bi and 1 Mg, and corners with 5 Bi and 4 Mg (Mg–O–Mg 118 to 134°).", "Another structure of this formula, one built by analogy with a form of BaBiO₃, in space group R-3, lies 18 meV per atom below the crystal. That structure has a formation energy of −1.754 eV per atom and 13.4 Å³ per atom, and is listed with 10 atoms in its primitive cell. On its own mesh of k-points, that structure's gap is 1.3 eV in r²SCAN.", "The relaxed crystal is itself among the listed phases, one built by analogy with a form of SrBiO₃.", "No moments survive from a start with parallel spins.", "The band gap is indirect, from the zone-boundary point k = (0.5, 0.5, −0.5) to the zone-boundary point k = (0, 0.5, 0.5). The least direct gap lies at the zone-boundary point k = (0.5, 0, 0). Here k is in the reciprocal axes of the conventional cell."]}, "run_times": {"relaxation_and_ground_state": ["The learned potential PET-MAD, first guess at the structure, which DFT may not use (20 atoms): 13 s on 4 vCPUs (AMD EPYC).", "r²SCAN single point, 2 runs (20 atoms): 8 s (24 k-points) and 14 s (36 k-points, spin-polarised) on 4 vCPUs (AMD EPYC).", "r²SCAN single point (20 atoms, 150 k-points): 6 s on 16 vCPUs (AMD EPYC).", "r²SCAN relaxation (20 atoms, 36 k-points, 7 steps): 9 s on 16 vCPUs (AMD EPYC).", "r²SCAN single point with band energies, 2 runs (20 atoms, 36 k-points): 10 s (bands at 50 k-points) and 12 s (bands at 93 k-points) on 16 vCPUs (AMD EPYC).", "r²SCAN single point with band energies (20 atoms, 36 k-points, bands at 10 k-points): 25 s on 4 vCPUs (Intel Xeon).", "r²SCAN+SOC single point with band energies, 2 runs (20 atoms, 24 k-points): 15 s (with a search for the band edges over many further k-points) and 18 s (bands at 13 k-points) on 16 vCPUs (AMD EPYC).", "Together these used 23 vCPU-minutes."]}}